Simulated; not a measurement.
{"step": "SiFN(CH3)2* → N(CH3)2* + SiF*", "face": "hexagonal MoSi₂(10-11)", "about": "Part of a network of reactions for the thermal atomic layer deposition of MoSi2 on itself. The slab was cut from the crystal at rev-vdW-DF2's lattice (a = 4.612, c = 6.600 Å), and is 6.8 Å thick, with its lowest 45% of atoms held and Si outermost. In rev-vdW-DF2 it had the lowest surface energy, by only 0.7%, of 24 endings of 6 low-index faces that aren't polar, each in its smallest cell, at chemical potentials midway between those of the film's equilibria with its two neighbouring solids. In rev-vdW-DF2's tests of this slab with Cl, CO and an adatom, a finer k-mesh than the energies' moved an energy of adsorption by up to 0.02 eV (1.5%), a wider cell (where the site was the same) by 0.02 eV (1.3%), and more held layers by 0.03 eV (2.0%), where the percentages are of those energies' mean size. The solid MoSi2 of a cycle's reactions is the usual form, against which this one's static energy is +0.028 eV an atom in rev-vdW-DF2. The film is taken to be this form of the crystal, though it may grow in another, or be amorphous.", "method": "Plane-wave PAW DFT in our DFT code. rev-vdW-DF2 made the structures and vibrations, from starts that learned potentials proposed, and r²SCAN+rVV10, optB88-vdW and RPBE are single points on those structures. optB88-vdW is close kin to rev-vdW-DF2, so their agreement shows little, and RPBE has no dispersion, so it binds large fragments too weakly. A star marks what is adsorbed. Each fragment is alone in its cell on a clean face, where a film that grows is crowded and rough. Energies are electronic, with no zero-point energy unless they say so. The slab is Mo18Si42, with its lowest 27 atoms held, in a cell of 1.07 nm² by 22.5 Å, with a dipole correction. Its k-mesh is 2×2 shifted for structures and 3×3 for energies, which are extrapolated from a Gaussian smearing of 0.2 eV. Each energy had a search for lower electronic states. rev-vdW-DF2's also tested for a magnet, and the other methods have spin only where it found one. Wavenumbers are with the slab held still, so by the reduced mass the stretch of a bond to one of its atoms is too low, by up to about half where that atom is much the lighter. Reactants and products are each at their lowest found, and apart, from runs that aren't among those timed here. Atoms count as bonded within 1.22 times the sum of their covalent radii plus 0.1 Å, and hollows of different stacking aren't told apart.", "search": "The learned potential PET-MAD began 18 scans and 40 guesses with the bonds half made, and refined the lowest, which it also tried at 24 other places. Another learned potential climbed from 32 copies of the lowest tops. DFT tried 3 of the lowest paths, and a lower one may exist. Moves between sites and conformers are taken to be faster than the step. One calculator jumped between all these structures, which is the likely cause of any warning on its trajectory's energy.", "known_errors": ["Against 15 barriers of small molecules on Ru, Rh, Ir and NiAl, derived from measurements (three are those of functionals that match molecular beams, one of them RPBE), the mean absolute error was 0.41 eV (46% of the mean size) in rev-vdW-DF2, 0.50 (55%) in r²SCAN+rVV10, 0.35 (39%) in optB88-vdW and 0.16 (18%) in RPBE. On average rev-vdW-DF2 put the 7 from the gas 0.56 eV (77%) too low, the 5 splittings on the surface 0.29 eV (31%) too low and the 3 recombinations 0.28 eV (22%) too high. In rev-vdW-DF2, 29 differences between them of over 0.2 eV (0.87 on average) were 58% off, and 86% had the right sign. So rev-vdW-DF2 missed our pass mark (0.2 eV and 25%, with differences under 50% off and 85% right in sign). RPBE met it. Trends between faces are barely tested. No measured case had a halogen, a precursor or a large ligand, or was on Mo or a silicide.", "A random 162 steps were searched again on PET-MAD alone, about three times as hard and from another seed. In rev-vdW-DF2 its top was over 0.1 eV lower (about 14% of a typical barrier) in 24, and that much higher in 11. Only 10 of the lower ones were converged saddles that lead to the products, and those were at most 0.5 eV lower.", "As a test of the program alone, VASP made r²SCAN+rVV10 single points on the same structures for 1099 steps of smaller fragments without spin. Its barriers differed from our DFT code's by a mean 0.004 eV (0.6% of their mean size), and by at most 0.03."], "outcome": "In DFT a rough band between a minimum of the reactants and one of the products showed no saddle above both, so the top is the highest minimum on it.", "top_above_the_reactants_eV": {"rev-vdW-DF2": 0.55, "r²SCAN+rVV10": 0.55, "optB88-vdW": 0.51, "RPBE": 0.43, "range": "0.12 eV, 24% of their mean size (0.04 eV without RPBE)"}, "reaction_energy_eV": {"rev-vdW-DF2": 0.09, "r²SCAN+rVV10": 0.05, "optB88-vdW": 0.12, "RPBE": -0.06, "range": "0.18 eV, of values near zero (0.07 eV without RPBE)", "signs": "differ, but only by RPBE's"}, "rates": {"about": "By transition-state theory, at kT/h over the highest in free energy of the top and the two sides, with no tunnelling, diffusion or count of equivalent paths. Where two fragments meet, a constant is per site, and is to be multiplied by both coverages. The adsorbate's atoms vibrate harmonically on a rigid slab, with imaginary modes and those under 50 cm⁻¹ raised to that, which understates the entropy of what is loosely bound.", "°C": [200, 300, 400], "forward": {"rev-vdW-DF2_zero_point_change_to_the_top_eV": -0.03, "rev-vdW-DF2_prefactor_over_the_top_at_300_°C_per_s": "5.6e+13", "log10_rate_constant_per_s": {"rev-vdW-DF2": [8.1, 9.2, 10.0], "r²SCAN+rVV10": [8.1, 9.2, 9.9], "optB88-vdW": [8.5, 9.5, 10.3], "RPBE": [9.4, 10.3, 10.9], "range": [1.3, 1.1, 1.0], "range_without_RPBE": [0.4, 0.3, 0.4]}}, "backward": {"rev-vdW-DF2_zero_point_change_to_the_top_eV": 0.0, "rev-vdW-DF2_prefactor_over_the_top_at_300_°C_per_s": "1.2e+13", "log10_rate_constant_per_s": {"rev-vdW-DF2": [8.1, 9.0, 9.7], "r²SCAN+rVV10": [7.7, 8.7, 9.4], "optB88-vdW": [8.8, 9.6, 10.2], "RPBE": [7.8, 8.8, 9.5], "range": [1.1, 0.9, 0.8], "range_without_RPBE": [1.1, 0.9, 0.8]}}}, "in_rev-vdW-DF2": {"apart": {"SiFN(CH3)2*": "N to 1 Si; Si to 2 Mo and 3 Si", "N(CH3)2*": "N to 2 Si", "SiF*": "Si to 2 Mo and 3 Si"}, "along_the_path": {"before": {"eV_against_the_top_on_the_structures_mesh": -0.21, "parting_N5–Si10_Å": 2.01, "bonded": "N to 1 Si; Si to 2 Mo and 2 Si"}, "top": {"eV_against_the_top_on_the_structures_mesh": 0.0, "parting_N5–Si10_Å": 3.35, "bonded": "N to 1 Si; Si to 2 Mo and 4 Si"}, "after": {"eV_against_the_top_on_the_structures_mesh": 0.0, "parting_N5–Si10_Å": 3.35, "bonded": "N to 1 Si; Si to 2 Mo and 4 Si"}}, "at_the_top": {"bonds_to_the_slab_Å": {"N5–Si(s)": [1.76], "Si10–Si(s)": [2.51, 2.54, 2.91, 2.92], "Si10–Mo(s)": [2.53, 2.54]}, "own_bonds_Å": {"C1–N5": 1.46, "N5–C6": 1.46, "Si10–F11": 1.62}, "bader_charge_e": -0.8, "bader_charges_e": {"C1": 0.33, "N5": -1.42, "C6": 0.33, "Si10": 0.77, "F11": -0.86}, "work_function_eV": {"clean": 5.07, "with_it": 4.68}, "d_band_centre_of_the_bonded_atoms_when_clean_eV": -0.19, "largest_move_of_a_slab_atom_Å": 0.44, "wavenumbers_cm-1": "93 101 123 124 156 177 194 227 248 261 302 319 346 533 817 945 1033 1069 1110 1127 1229 1381 1405 1414 1431 1434 1451 2876 2888 2934 2947 3018 3027", "structure_Å": "C1 0.00 0.00 2.45; H2 -1.00 0.09 2.00; H3 0.31 0.99 2.84; H4 -0.08 -0.70 3.30; N5 0.99 -0.49 1.49; C6 2.27 -0.64 2.16; H7 3.02 -1.09 1.50; H8 2.17 -1.28 3.05; H9 2.65 0.35 2.49; Si10 -1.60 -2.32 0.38; F11 -1.31 -2.52 1.96; Si(s) 0.74 -0.69 -0.24; Si(s) -2.75 -2.56 -2.29; Mo(s) -0.30 -3.15 -1.62; Mo(s) -1.69 -0.32 -1.18; Si(s) -2.46 -4.47 -0.58; Si(s) -4.03 -1.69 0.03"}}, "notes": ["Another path has a saddle in rev-vdW-DF2, at +0.09 eV from this top."], "run_times": ["a search for a fragment's poses with the learned potential PET-MAD (71 atoms): 1,125 s on 16 vCPUs (Intel Xeon).", "a search for a step's saddles with the learned potential PET-MAD (71 atoms): 929 s on 16 vCPUs (Intel Xeon).", "rev-vdW-DF2 search for a saddle and its ends in our DFT code, with the learned potential PET-MAD choosing the steps (71 atoms): 860 s on 16 vCPUs (AMD EPYC).", "rev-vdW-DF2 relaxation of a slab in our DFT code (60 atoms): 35 s on 16 vCPUs (Intel Xeon).", "rev-vdW-DF2 single point on a slab in our DFT code, with a search for lower electronic states, 3 runs (60 to 71 atoms): 17 to 202 s each on 16 vCPUs (AMD EPYC).", "r²SCAN+rVV10 single point on a slab in our DFT code, with a search for lower electronic states, 2 runs (60 to 71 atoms): 61 to 75 s each on 16 vCPUs (AMD EPYC).", "optB88-vdW single point on a slab in our DFT code, with a search for lower electronic states, 2 runs (60 to 71 atoms): 101 to 102 s each on 16 vCPUs (Intel Xeon).", "RPBE single point on a slab in our DFT code, with a search for lower electronic states, 2 runs (60 to 71 atoms): 33 to 34 s each on 16 vCPUs (Intel Xeon).", "searches for saddles and their ends with a learned potential, and not DFT (71 atoms): 58 s on one shared H100.", "rev-vdW-DF2 force constants of an adsorbate by finite differences in our DFT code, 2 runs (71 atoms): 267 to 340 s each on 16 vCPUs (AMD EPYC, Intel Xeon)."]}